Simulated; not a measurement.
{"formula": "KTa(PO4)2", "space_group": "P-3", "property": "refractive index and optical absorption", "method": {"name": "r²SCAN by independent particles, moved to HSE06's gap, without excitons, local fields, phonons or spin–orbit coupling", "program": "dft", "known_error": "In our tests on 54 crystals with direct gaps over 1.2 eV, it missed the refractive index measured below the gap by 3% on average, while Abbe numbers were about a quarter too high, and absorption near the edge was often only half the measured."}, "notes": ["The onsets share the error of HSE06's gap. In our tests on 35 oxides of early transition metals to which it gave over 4 eV, HSE06's gap was always wider than the measured one, mostly an edge of absorption, by 1.0 eV on average.", "The remaining notes are on the crystal's structure and ground state.", "In a wide-gap oxide of Ti, V, Nb, Ta, Mo or W, the gap in r²SCAN is typically 0 to 15% below the measured edge of absorption, by our tests."], "caution": "Some of these results are doubtful; see the notes after them.", "structure": {"cell": {"a": 5.023, "c": 8.233}, "sites": [["K", "1a", 0, 0, 0], ["Ta", "1b", 0, 0, 0.5], ["P", "2d", "1/3", "2/3", 0.2857], ["O", "2d", "1/3", "2/3", 0.1065], ["O", "6g", 0.0926, 0.3517, 0.36]], "relaxed_in": "r²SCAN", "starting_structure": "a calculated one from the Open Quantum Materials Database"}, "values": {"refractive_index_at_long_wavelengths": 1.68, "electronic_permittivity": 2.82, "refractive_index_at_589_nm": 1.71, "refractive_index_at_589_nm_by_polarisation": {"across c": 1.7, "along c": 1.72}, "birefringence_at_long_wavelengths": 0.02, "birefringence_at_589_nm": 0.02, "abbe_number": 36, "onset_of_direct_absorption_at_1_per_μm_eV": 5.44, "onset_above_band_gap_eV": 0.08, "onset_of_direct_absorption_at_10_per_μm_eV": 5.48, "direct_absorption_at_589_nm_per_μm": 0, "efficiency_of_an_ideal_solar_cell_0.5_μm_thick_by_direct_absorption_percent": 0.0}, "ground_state": {"method": "r²SCAN", "program": "dft", "energy_above_hull_meV_per_atom": 0, "magnetic_order": "none"}, "notes_on_the_results": {"notes": ["Every transition is moved up by 1.16 eV, which makes the least direct gap 5.44 eV, as in HSE06. The band gap in HSE06 is 5.36 eV, and without phonons nothing is absorbed between the two.", "The transition across r²SCAN's least direct gap, at L, is weak: its Kane energy 2|p|²/m is 0.44 eV, as a mean over polarisations (0.47 across c and 0.39 along c). The first transition at that point whose mean Kane energy is 1 eV or more lies 0.90 eV higher. But absorption is strong just above that gap, so the transition across the least direct gap doesn't describe the edge.", "Up to 12 eV, the mean ε₂, smoothed by 0.1 eV, has 5 peaks, of which the lowest in energy and the most prominent are 3.1 at 6.1 eV, 2.0 at 7.3 eV, 1.9 at 8.0 eV and 2.6 at 11.7 eV.", "Spin–orbit coupling, which is left out, narrows the least direct gap by 0.13 eV, and may move the onsets by as much."]}, "run_times": {"this_property": ["HSE06 single point with band energies (12 atoms, 36 k-points, bands at 3 k-points): 12 s on 16 vCPUs (AMD EPYC).", "r²SCAN single point with independent-particle optics (12 atoms, 150 k-points, 75-point k-mesh for the optics, 84 bands, k·p interpolation between the k-points): 23 s on 4 vCPUs (AMD EPYC).", "r²SCAN single point with independent-particle optics (12 atoms, 150 k-points, 1 k-point for the optics, 27 empty bands): 11 s on 4 vCPUs (AMD EPYC).", "Together these used 5.5 vCPU-minutes."]}}